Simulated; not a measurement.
{"formula": "Bi2GeTe4", "space_group": "R-3m", "property": "vacancy", "of": {"defect": "Te vacancy", "site": ["Te", "6c", 0, 0, 0.1308], "charge": 0}, "method": {"name": "r²SCAN+rVV10 supercell, relaxed in a fixed cell", "program": "dft", "known_error": "In 25 pure metals the vacancy's energy was 0.3 eV from the measured one on average and up to 1.1 eV off, and five vacancies other than O's in compounds with a gap were 0.2 to 1.1 eV too low; no alloy or metallic compound was checked, and of magnetic compounds only two oxides, whose O vacancies were 0.3 and 0.9 eV too high."}, "notes": ["It is in a supercell of 63 atoms that repeats every 13.0 Å.", "In the compound the chemical potential of Te is at most its element's, and wherever it is lower, the vacancy costs less by as much.", "Only the neutral defect was calculated, though in a crystal with a gap a charged one may cost less.", "An element's sites are numbered in the order in which the structure lists them.", "The values leave out spin–orbit coupling.", "The remaining notes are on the crystal's structure and ground state.", "Without spin–orbit coupling, the gap in r²SCAN+rVV10 of a compound of Pb, Bi or Po can be far wider than the real one, as it is in PbTe and Bi₂Te₃.", "With spin–orbit coupling a gap in r²SCAN+rVV10 is usually too narrow, so it needn't be nearer the real one than the gap without."], "values": {"formation_energy_with_its_atom_put_in_its_element_eV": 1.65, "the_same_with_no_atom_moved_eV": 1.85, "element_as": "trigonal Te (space group P3_121)", "change_of_net_moment_muB": 0.0}, "structure": {"cell": {"a": 4.335, "c": 41.922}, "sites": [["Bi", "6c", 0, 0, 0.4225], ["Ge", "3a", 0, 0, 0], ["Te", "6c", 0, 0, 0.1308], ["Te", "6c", 0, 0, 0.294]], "relaxed_in": "r²SCAN+rVV10", "starting_structure": "a calculated one from the Materials Project"}, "ground_state": {"method": "r²SCAN+rVV10", "program": "dft", "energy_above_hull_meV_per_atom": 22, "magnetic_order": "none"}, "notes_on_the_results": {"notes": ["Of the sites that DFT relaxed, the cheapest is Te1.", "Relaxing moves the nearest atoms: 3 Bi by 0.01 to 0.39 Å inwards.", "The crystal's gap in r²SCAN+rVV10 is 0.79 eV, and the vacancy leaves no level deep in it, and no free electrons or holes. Its filled levels lie in the valence band or near it, so any electrons that it frees lie that low, which doesn't rule out a deep donor.", "A learned potential (PET-OMat) gave DFT its first guesses, and found no other low minimum by pushing the atoms around this vacancy. From the undistorted crystal, DFT reached the same energy. Also relaxed: Te2 from its first guess, 0.38 eV higher (its largest move is Bi's 0.37 Å); Te2 from a pushed guess, 0.75 eV higher (its largest move is Ge's 0.75 Å and its shortest new contact is Ge–Ge at 2.95 Å)."]}, "run_times": {"this_property": ["The learned potential PET-OMat, relaxations of a supercell with a vacancy (62 atoms, 2 defect positions): 27 s on 16 vCPUs (Intel Xeon).", "r²SCAN+rVV10 relaxation in a fixed cell, 2 runs (62 atoms, 6 k-points): 6 s (8 steps) and 7 s (10 steps) on one H100 GPU.", "r²SCAN+rVV10 relaxation in a fixed cell, 4 runs (6 k-points): from 67 s (63 atoms, 6 steps) to 86 s (62 atoms, 11 steps) on 16 vCPUs, summing to 5.1 min.", "r²SCAN+rVV10 single point, 10 runs: from 56 s (62 atoms, 6 k-points, spin-polarised) to 2.6 min (63 atoms, 3×3×3 k-mesh) on 16 vCPUs, summing to 14 min.", "r²SCAN+rVV10 single point, 4 runs: from 13 s (7 atoms, 243 k-points) to 92 s (62 atoms, 6 k-points) on 4 vCPUs, summing to 3.6 min.", "r²SCAN+rVV10 single point, 2 runs (62 atoms): 6 s (6 k-points, spin-polarised) and 6 s (3×3×3 k-mesh) on one H100 GPU.", "Together these used 5.3 vCPU-hours and 24 s of an H100.", "Its runs, timed or not, include those on the perfect crystal, but not any shared ones behind its element's energy."]}}